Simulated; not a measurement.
{"series": "Core levels after adsorption of substituted benzenes on bare Si(100), with buckled dimers (p(2×2))", "what_changes": "the substituent", "about": "These values are gathered from the members' own records, and the series may have further members that aren't given here. A pair of members is compared in the methods that have both. The methods disagree on it if two put it in opposite orders, each by more than any stated margin, and it's otherwise too close to tell if one is within that margin. Signs are counted likewise. A percentage is null where the mean size is within the margin. Agreement between methods doesn't show that they're right.", "quantities": [{"quantity": "C 1s binding energy from the clean face's vacuum level, in eV", "methods_and_checks": ["Plane-wave PAW DFT in VASP 6.6.1, as the difference of total energies with and without a core hole, corrected on a surface for the hole's periodic images. Each functional takes the same structure, which r²SCAN+rVV10 in our DFT code relaxed, mostly from a learned potential's proposal. Each element's binding energies are tied to one measured line, so the functionals' agreement on their size shows little, and it's their changes between members that test them. The runs have a frozen core, and on our test molecules r²SCAN's 2p shifts of Al, Si, P and S were on average 6 to 7% larger than all-electron PySCF's, by up to 0.6 eV, and some metals' were off by as large a share or more. A small shift whose initial- and final-state parts nearly cancel can be off by a larger one. A member with unlike atoms of an element gives the sort that its note names. Unless the quantity names an element, that atom can be of another element from one member to the next, as the one that binds comes first. Outside metals each face has its own zero, its vacuum level, so a change of binding energy between faces includes that of their potentials, and spectra wouldn't show it as it stands. Members can differ in their site and coverage, and their own records have the known errors."], "members": [{"member": "C6H6", "note": "1s of C in C6H6, bonded to H and 2 C, and to Si of the surface", "r²SCAN": 289.27, "HSE06": 289.31, "PBEsol": 289.36}, {"member": "aniline", "note": "1s of C in aniline, bonded to H and 2 C, and to Si of the surface", "r²SCAN": 289.78, "HSE06": 289.79, "PBEsol": 289.8}, {"member": "phenol", "note": "1s of C in phenol, bonded to H and 2 C, and to Si of the surface", "r²SCAN": 289.36, "HSE06": 289.39, "PBEsol": 289.44}], "agreement": {"margin": 0.1, "all methods": {"on_each_member's_sign": {"agree": 3, "disagree": 0}, "on_each_pair's_order": {"agree": 2, "disagree": 0, "too_close_to_tell": 1}}, "HSE06 against r²SCAN": {"on_each_member's_sign": {"agree": 3, "disagree": 0}, "on_each_pair's_order": {"agree": 2, "disagree": 0, "too_close_to_tell": 1}, "mean_difference": 0.0267, "mean_absolute_difference_as_percent_of_the_mean_size": 0.0, "mean_absolute_difference_in_changes_between_members_as_percent_of_their_mean_size": 5.9}, "PBEsol against r²SCAN": {"on_each_member's_sign": {"agree": 3, "disagree": 0}, "on_each_pair's_order": {"agree": 2, "disagree": 0, "too_close_to_tell": 1}, "mean_difference": 0.0633, "mean_absolute_difference_as_percent_of_the_mean_size": 0.0, "mean_absolute_difference_in_changes_between_members_as_percent_of_their_mean_size": 13.7}}}, {"quantity": "shift of the named atom's line from the free molecule's, in eV", "methods_and_checks": ["Plane-wave PAW DFT in VASP 6.6.1, as the difference of total energies with and without a core hole, corrected on a surface for the hole's periodic images. Each functional takes the same structure, which r²SCAN+rVV10 in our DFT code relaxed, mostly from a learned potential's proposal. Each element's binding energies are tied to one measured line, so the functionals' agreement on their size shows little, and it's their changes between members that test them. The runs have a frozen core, and on our test molecules r²SCAN's 2p shifts of Al, Si, P and S were on average 6 to 7% larger than all-electron PySCF's, by up to 0.6 eV, and some metals' were off by as large a share or more. A small shift whose initial- and final-state parts nearly cancel can be off by a larger one. A member with unlike atoms of an element gives the sort that its note names. Unless the quantity names an element, that atom can be of another element from one member to the next, as the one that binds comes first. Outside metals each face has its own zero, its vacuum level, so a change of binding energy between faces includes that of their potentials, and spectra wouldn't show it as it stands. Members can differ in their site and coverage, and their own records have the known errors."], "members": [{"member": "C6H6", "note": "1s of C in C6H6, bonded to H and 2 C, and to Si of the surface; counted from free C6H6's C bonded to H and 2 C", "r²SCAN": -1.04, "HSE06": -1.05, "PBEsol": -1.05}, {"member": "aniline", "note": "1s of N in aniline, bonded to 2 H and C, and to Si of the surface; counted from free aniline's N bonded to 2 H and C", "r²SCAN": 1.29, "HSE06": 1.32, "PBEsol": 1.15}, {"member": "phenol", "note": "1s of C in phenol, bonded to H and 2 C, and to Si of the surface; counted from free phenol's C bonded to H and 2 C (the weighted mean of 5 such atoms, at 290.24 eV in r²SCAN, which lie from 290.04 to 290.39)", "r²SCAN": -0.88, "HSE06": -0.91, "PBEsol": -0.88}], "agreement": {"margin": 0.1, "all methods": {"on_each_member's_sign": {"agree": 3, "disagree": 0}, "on_each_pair's_order": {"agree": 3, "disagree": 0}}, "HSE06 against r²SCAN": {"on_each_member's_sign": {"agree": 3, "disagree": 0}, "on_each_pair's_order": {"agree": 3, "disagree": 0}, "mean_difference": -0.00333, "mean_absolute_difference_as_percent_of_the_mean_size": 2.2, "mean_absolute_difference_in_changes_between_members_as_percent_of_their_mean_size": 2.6}, "PBEsol against r²SCAN": {"on_each_member's_sign": {"agree": 3, "disagree": 0}, "on_each_pair's_order": {"agree": 3, "disagree": 0}, "mean_difference": -0.05, "mean_absolute_difference_as_percent_of_the_mean_size": 4.7, "mean_absolute_difference_in_changes_between_members_as_percent_of_their_mean_size": 6.0}}}, {"quantity": "shift from the substrate's own line, of a surface atom that the species has changed, in eV", "methods_and_checks": ["Plane-wave PAW DFT in VASP 6.6.1, as the difference of total energies with and without a core hole, corrected on a surface for the hole's periodic images. Each functional takes the same structure, which r²SCAN+rVV10 in our DFT code relaxed, mostly from a learned potential's proposal. Each element's binding energies are tied to one measured line, so the functionals' agreement on their size shows little, and it's their changes between members that test them. The runs have a frozen core, and on our test molecules r²SCAN's 2p shifts of Al, Si, P and S were on average 6 to 7% larger than all-electron PySCF's, by up to 0.6 eV, and some metals' were off by as large a share or more. A small shift whose initial- and final-state parts nearly cancel can be off by a larger one. A member with unlike atoms of an element gives the sort that its note names. Unless the quantity names an element, that atom can be of another element from one member to the next, as the one that binds comes first. Outside metals each face has its own zero, its vacuum level, so a change of binding energy between faces includes that of their potentials, and spectra wouldn't show it as it stands. Members can differ in their site and coverage, and their own records have the known errors."], "members": [{"member": "C6H6", "note": "2p3/2 of surface Si bonded to 3 Si, and to C of the species", "r²SCAN": -0.01, "HSE06": 0.0, "PBEsol": 0.01}, {"member": "aniline", "note": "2p3/2 of surface Si bonded to 3 Si, and to C of the species", "r²SCAN": 0.18, "HSE06": 0.19, "PBEsol": 0.18}, {"member": "phenol", "note": "2p3/2 of surface Si bonded to 3 Si, and to C of the species", "r²SCAN": -0.06, "HSE06": -0.04, "PBEsol": -0.04}], "agreement": {"margin": 0.1, "all methods": {"on_each_member's_sign": {"agree": 1, "disagree": 0, "too_close_to_tell": 2}, "on_each_pair's_order": {"agree": 2, "disagree": 0, "too_close_to_tell": 1}}, "HSE06 against r²SCAN": {"on_each_member's_sign": {"agree": 1, "disagree": 0, "too_close_to_tell": 2}, "on_each_pair's_order": {"agree": 2, "disagree": 0, "too_close_to_tell": 1}, "mean_difference": 0.0133, "mean_absolute_difference_as_percent_of_the_mean_size": null, "mean_absolute_difference_in_changes_between_members_as_percent_of_their_mean_size": 4.2}, "PBEsol against r²SCAN": {"on_each_member's_sign": {"agree": 1, "disagree": 0, "too_close_to_tell": 2}, "on_each_pair's_order": {"agree": 2, "disagree": 0, "too_close_to_tell": 1}, "mean_difference": 0.0133, "mean_absolute_difference_as_percent_of_the_mean_size": null, "mean_absolute_difference_in_changes_between_members_as_percent_of_their_mean_size": 8.3}}}]}